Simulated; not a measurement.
{"formula": "La6Rh2O", "space_group": "P2_1/c", "property": "orbital make-up of the electronic states", "method": {"name": "r²SCAN, with Löwdin's projections of the states", "program": "our DFT code", "known_error": "In our tests on 61 crystals, our DFT code and VASP agreed within 0.05 eV on a centre and 1 point on a share nine times in ten, but another choice of orbitals often changes a share by 10 to 60% of itself, and typically moves a centre by 0.1 eV, or by 0.3 for an early metal's d and 0.7 for a metal's p."}, "notes": ["Our DFT code projects the states on free atoms' orbitals, made orthogonal by Löwdin's method, and our own script averages over energy, so counts and shares are approximate.", "A shell's centre is the mean energy of the middle 80% of its filled states, over all its element's atoms, and its marks are the means around their 10% and 90% points. Its count includes its share of the bonds, so a formally empty shell has one too.", "What a shell has below the lowest energy that is counted, as in the 2s bands of N, O and F, is left out, so its count can be short.", "Energies are from the Fermi level, and states are counted down to −12 eV. A shell may have gaps between its marks, so its centre is a mean and needn't be a level. Weight in a distant band can pull a mark far out, and the centre too.", "Densities of states are of both spins, and are converged to about 5%, except beside narrow peaks and in dips. Those at the Fermi level are averaged over about 0.1 eV, so beside a steep edge they take in its tail.", "The rest of the states lies in shells that aren't named, such as most elements' outer s, or in no orbital, as between the atoms. Most metals' empty p shells aren't projected on, so their neighbours' counts and shares take in part of that weight.", "The d shell of La is wide enough to take in part of the neighbours' states, so its weight in the filled states and at the Fermi level can be too high.", "The f shell of La is empty in the free atom, so its count is mixed in from other states, and its weight in the filled states and at the Fermi level depends much on the projection."], "caution": "The crystal's structure or ground state is in some doubt; see the notes after the results.", "structure": {"cell": {"a": 6.75, "b": 7.287, "c": 12.382, "beta": 124.67}, "sites": [["La", "4e", 0.0951, 0.1699, 0.4316], ["La", "4e", 0.2512, 0.6619, 0.4366], ["La", "4e", 0.3744, 0.0495, 0.2424], ["Rh", "4e", 0.2122, 0.1214, 0.7675], ["O", "2a", 0, 0, 0]], "relaxed_in": "r²SCAN", "starting_structure": "a calculated one from the Alexandria database"}, "values": {"filled_shells": {"La 5d": {"electrons_per_atom": 2.0, "centre_eV": -1.59, "lower_mark_eV": -3.8, "upper_mark_eV": -0.2}, "La 4f": {"electrons_per_atom": 0.2, "centre_eV": -1.79, "lower_mark_eV": -4.1, "upper_mark_eV": -0.2}, "Rh 4d": {"electrons_per_atom": 8.3, "centre_eV": -2.65, "lower_mark_eV": -3.1, "upper_mark_eV": -2.0}, "O 2p": {"electrons_per_atom": 4.8, "centre_eV": -4.95, "lower_mark_eV": -5.0, "upper_mark_eV": -4.4}}, "states_at_the_fermi_level_per_eV_per_atom": 0.81, "mean_states_per_eV_per_atom_in_ranges_from_the_fermi_level": {"−1.5 to 0 eV": 0.74, "−0.3 to 0 eV": 0.82, "0 to 0.3 eV": 0.77, "0 to 1.5 eV": 1.1}, "shares_at_the_fermi_level_percent": {"La 5d": 71, "Rh 4d": 7, "La 4f": 7, "O 2p": 1, "the rest": 15}, "states_at_the_fermi_level_per_eV_per_atom_of_its_element": {"La 5d": 0.86, "La 4f": 0.08, "Rh 4d": 0.25, "O 2p": 0.054}}, "ground_state": {"method": "r²SCAN", "program": "our DFT code", "energy_above_hull_meV_per_atom": 33, "magnetic_order": "ferromagnetic"}, "notes_on_the_results": {"notes": ["Within 1.5 eV of the Fermi level the density of states, per eV and atom and averaged over about 0.1 eV, is highest (1.59) at the upper end of that range. Within 1.5 eV of the Fermi level it is lowest (0.086) at the lower end of that range.", "The remaining notes are on the crystal's structure and ground state.", "DFT often gives a metal weak moments that the real one lacks, so this one's may not be real."]}, "run_times": {"this_property": ["Our DFT code, r²SCAN single point with density of states (18 atoms, 120 k-points, 630-point k-mesh for the density of states, spin-polarised): 8.3 min on 16 vCPUs (Intel Xeon)."]}}